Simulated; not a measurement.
{"material": "amorphous Hf₀.₈Al₀.₂O₁.₉ on GaAs", "family": "amorphous insulators on silicon, germanium and other cubic channels", "design": {"channel": "GaAs", "host": "Hf", "guest": "Al", "share": 0.2, "nitrogen": 0}, "what": "one cell of amorphous Hf₀.₈Al₀.₂O₁.₉", "formula": "Al8Hf32O76", "method": "Quenched from the melt with the learned potential PET-MAD, which also gave the vibrations, and relaxed with its cell in r²SCAN (our DFT code). The gap with vibrations is from one snapshot, so its difference from the gap at rest is noisy. A gap is at Γ. It passes over one filled level for every 20 anions, and up to as many empty ones that are spread over fewer than ten atoms. The optical permittivity is from r²SCAN in VASP.", "check_against_measurements": {"summary": "This method failed its check, against internal photoemission from one group on 12 channels and photoemission from seven groups on silicon. Between channels, a change in the insulator's conduction edge over the channel's valence edge was 0.68 eV off (root mean square), where 0.5 was allowed and predicting no change gives 0.70. A change of insulator was 0.69 eV off for electrons, against 0.64, and 0.87 for holes, against 0.92. Without silica, both were about twice as far off as predicting no change. Against internal photoemission, the conduction edges of insulators other than silica lay 0.5 eV too low on silicon, on average, and 0.5 eV too high on germanium. Barriers for holes were 0.7 eV too high on average, and Al₂O₃'s and HfO₂'s on silicon 0.9 to 2.3 eV too high. Nine of the alloy channels weren't compared, SiGe among them. The channel's gap, which the barrier for electrons subtracts, is unchecked, as are the density, the permittivity and the bonds.", "properties": {}}, "caveats": ["By our own rule, a cell is partly crystallised if its cations' strongest Bragg peak is over half a perfect crystal's. Glassy ones have 0.15 to 0.4 of it, and some lie between.", "The hybrid's gaps of these glasses can miss those of real films by about 2 eV either way. Silica's is 9.9 eV against a measured 8.9 (Afanas'ev and Stesmans, 2000)."], "quench_ps": 13.8, "partly_crystallised": false, "density_g_cm3": 7.94, "optical_permittivity_zz": 3.74, "gap_ev": {"r2scan": 4.674, "hse06": 5.77, "dielectric_dependent_pbe0": 6.694, "dielectric_dependent_pbe0_with_vibrations": 6.729}, "cations": {"Al": {"anions_around": 4.5, "median_bond_angstrom": 1.79}, "Hf": {"anions_around": 6.344, "median_bond_angstrom": 2.113}}, "largest_force_left_ev_angstrom": 0.043, "structure_from_learned_potential": {"lattice_angstrom": [[11.472, 0.0, 0.0], [0.0, 11.472, 0.0], [0.0, 0.0, 11.472]], "sites_fractional": [["O", 0.1524, 0.9113, 0.6836], ["Hf", 0.1112, 0.095, 0.6724], ["O", 0.2647, 0.0584, 0.57], ["Hf", 0.9677, 0.1857, 0.0959], ["Hf", 0.9309, 0.8458, 0.0821], ["O", 0.7151, 0.4523, 0.353], ["O", 0.8218, 0.673, 0.4331], ["Hf", 0.8098, 0.3917, 0.9242], ["Al", 0.4338, 0.386, 0.552], ["O", 0.7011, 0.074, 0.8664], ["O", 0.3121, 0.2937, 0.9945], ["O", 0.2803, 0.4137, 0.7979], ["O", 0.4842, 0.4466, 0.9424], ["O", 0.3033, 0.6379, 0.8934], ["Hf", 0.3499, 0.2351, 0.8132], ["O", 0.507, 0.8916, 0.0012], ["O", 0.9656, 0.693, 0.0056], ["Hf", 0.6789, 0.0753, 0.2516], ["O", 0.1386, 0.5411, 0.0162], ["O", 0.0862, 0.6981, 0.7918], ["O", 0.0635, 0.6642, 0.4664], ["Hf", 0.7107, 0.4474, 0.6379], ["O", 0.9464, 0.2235, 0.2617], ["Hf", 0.2509, 0.5331, 0.6683], ["O", 0.3454, 0.0602, 0.0923], ["O", 0.7999, 0.3227, 0.7361], ["Hf", 0.9885, 0.3399, 0.6089], ["Al", 0.713, 0.149, 0.0039], ["O", 0.8578, 0.4561, 0.5406], ["Hf", 0.5616, 0.3691, 0.3322], ["O", 0.8062, 0.1031, 0.1242], ["Al", 0.5441, 0.3761, 0.0689], ["Hf", 0.4162, 0.1219, 0.4896], ["O", 0.013, 0.991, 0.0293], ["O", 0.4706, 0.2932, 0.1811], ["Hf", 0.9731, 0.5276, 0.093], ["O", 0.8758, 0.2245, 0.5146], ["O", 0.5942, 0.3716, 0.5437], ["O", 0.0724, 0.4913, 0.6704], ["O", 0.456, 0.7665, 0.5349], ["Hf", 0.9479, 0.559, 0.3997], ["O", 0.5057, 0.6674, 0.7811], ["Hf", 0.4184, 0.7793, 0.8941], ["O", 0.0279, 0.6189, 0.2451], ["Hf", 0.8653, 0.0379, 0.5248], ["O", 0.4641, 0.5039, 0.3884], ["Hf", 0.7898, 0.8157, 0.3382], ["Hf", 0.2986, 0.4718, 0.9722], ["O", 0.8878, 0.4652, 0.2493], ["O", 0.2215, 0.3623, 0.2432], ["O", 0.1752, 0.9395, 0.253], ["O", 0.1415, 0.1493, 0.1154], ["Hf", 0.7644, 0.7561, 0.6036], ["Hf", 0.196, 0.3283, 0.4102], ["O", 0.5342, 0.0545, 0.364], ["O", 0.6855, 0.492, 0.8182], ["O", 0.7653, 0.852, 0.0407], ["O", 0.9654, 0.3557, 0.0513], ["O", 0.1313, 0.2465, 0.5614], ["Hf", 0.0635, 0.7777, 0.6101], ["O", 0.1538, 0.8508, 0.4657], ["O", 0.6687, 0.838, 0.4709], ["O", 0.0036, 0.2291, 0.7417], ["O", 0.426, 0.2876, 0.4258], ["O", 0.9426, 0.8411, 0.2563], ["O", 0.3609, 0.5333, 0.1183], ["O", 0.2626, 0.1631, 0.3496], ["O", 0.1219, 0.7986, 0.1113], ["O", 0.0311, 0.3951, 0.4256], ["Hf", 0.5156, 0.8711, 0.3895], ["Hf", 0.1206, 0.7613, 0.3042], ["Hf", 0.4055, 0.604, 0.2631], ["O", 0.5901, 0.4771, 0.1781], ["O", 0.468, 0.1093, 0.8686], ["O", 0.4923, 0.7553, 0.252], ["O", 0.2653, 0.6789, 0.3128], ["O", 0.7318, 0.6846, 0.2168], ["O", 0.6547, 0.6151, 0.6051], ["Al", 0.5659, 0.564, 0.8808], ["Hf", 0.3223, 0.8767, 0.607], ["Hf", 0.1475, 0.7096, 0.9557], ["Hf", 0.1802, 0.0159, 0.4075], ["O", 0.649, 0.8966, 0.2492], ["O", 0.906, 0.6762, 0.672], ["O", 0.6932, 0.236, 0.3209], ["O", 0.6651, 0.3015, 0.0072], ["O", 0.9334, 0.4972, 0.8708], ["O", 0.6785, 0.8491, 0.7205], ["O", 0.4205, 0.8843, 0.7567], ["O", 0.2718, 0.4356, 0.5231], ["O", 0.4972, 0.0174, 0.5981], ["O", 0.8557, 0.2089, 0.9382], ["O", 0.801, 0.0068, 0.3657], ["Hf", 0.2982, 0.2312, 0.1615], ["Al", 0.5059, 0.6524, 0.6273], ["Al", 0.7373, 0.5253, 0.2096], ["Hf", 0.8474, 0.316, 0.3628], ["O", 0.9017, 0.8601, 0.5368], ["O", 0.5926, 0.0921, 0.0912], ["O", 0.7272, 0.0778, 0.6419], ["O", 0.4299, 0.5196, 0.6351], ["O", 0.9427, 0.0274, 0.6986], ["O", 0.2196, 0.1348, 0.8018], ["O", 0.7922, 0.5126, 0.0582], ["Hf", 0.5944, 0.9964, 0.7405], ["Al", 0.4735, 0.0428, 0.0101], ["O", 0.3574, 0.9416, 0.4291], ["O", 0.2614, 0.856, 0.9544], ["Al", 0.9865, 0.5845, 0.7641], ["Hf", 0.1868, 0.9712, 0.0807], ["Hf", 0.6236, 0.7842, 0.1055], ["Hf", 0.8379, 0.1495, 0.769], ["O", 0.5524, 0.6723, 0.9917], ["O", 0.0367, 0.0557, 0.4903], ["O", 0.2468, 0.7071, 0.6311], ["O", 0.4057, 0.2544, 0.6455]]}, "structure_after_r2scan": {"lattice_angstrom": [[11.641, 0.267, 0.016], [0.267, 11.565, 0.084], [0.016, 0.084, 11.104]], "sites_fractional": [["O", 0.1453, 0.9046, 0.6894], ["Hf", 0.1128, 0.0877, 0.6792], ["O", 0.2642, 0.0497, 0.5754], ["Hf", 0.9684, 0.1855, 0.0981], ["Hf", 0.933, 0.8539, 0.0725], ["O", 0.7067, 0.4513, 0.3588], ["O", 0.8285, 0.6738, 0.4353], ["Hf", 0.8101, 0.3929, 0.9266], ["Al", 0.428, 0.387, 0.5563], ["O", 0.7061, 0.0846, 0.865], ["O", 0.3205, 0.2912, 0.9954], ["O", 0.2773, 0.4083, 0.8], ["O", 0.4842, 0.4488, 0.9415], ["O", 0.3065, 0.6333, 0.8896], ["Hf", 0.3415, 0.2287, 0.8159], ["O", 0.5108, 0.8929, 0.9907], ["O", 0.9693, 0.6997, 0.996], ["Hf", 0.6759, 0.0787, 0.2551], ["O", 0.139, 0.54, 0.0151], ["O", 0.0957, 0.6802, 0.7831], ["O", 0.0653, 0.6685, 0.4646], ["Hf", 0.7089, 0.4478, 0.6313], ["O", 0.9428, 0.2239, 0.2669], ["Hf", 0.2447, 0.5366, 0.6749], ["O", 0.3474, 0.0551, 0.0897], ["O", 0.8094, 0.3313, 0.7359], ["Hf", 0.9932, 0.3372, 0.6119], ["Al", 0.7158, 0.1536, 0.0063], ["O", 0.8578, 0.451, 0.5329], ["Hf", 0.5584, 0.3673, 0.3369], ["O", 0.8068, 0.1035, 0.1288], ["Al", 0.5445, 0.3782, 0.0715], ["Hf", 0.4111, 0.1219, 0.4931], ["O", 0.0143, 0.9998, 0.0248], ["O", 0.4724, 0.2944, 0.1835], ["Hf", 0.9692, 0.5292, 0.0865], ["O", 0.879, 0.2238, 0.5225], ["O", 0.5881, 0.3684, 0.5509], ["O", 0.0689, 0.4848, 0.6716], ["O", 0.4556, 0.7621, 0.5258], ["Hf", 0.9567, 0.5589, 0.3994], ["O", 0.5071, 0.6687, 0.7772], ["Hf", 0.4171, 0.7799, 0.891], ["O", 0.0309, 0.6172, 0.2402], ["Hf", 0.8709, 0.0372, 0.5232], ["O", 0.4602, 0.505, 0.3957], ["Hf", 0.7885, 0.8145, 0.3346], ["Hf", 0.3011, 0.4703, 0.976], ["O", 0.8834, 0.4714, 0.2552], ["O", 0.2202, 0.3577, 0.2388], ["O", 0.1721, 0.9405, 0.2479], ["O", 0.1444, 0.1516, 0.1136], ["Hf", 0.7614, 0.7536, 0.6076], ["Hf", 0.2022, 0.3283, 0.4137], ["O", 0.5272, 0.06, 0.3582], ["O", 0.6844, 0.4921, 0.8167], ["O", 0.7681, 0.8512, 0.0403], ["O", 0.9622, 0.3557, 0.055], ["O", 0.1364, 0.2409, 0.5639], ["Hf", 0.0588, 0.779, 0.6102], ["O", 0.1538, 0.8525, 0.4643], ["O", 0.6682, 0.8361, 0.4708], ["O", 0.0068, 0.2239, 0.7482], ["O", 0.4193, 0.29, 0.4259], ["O", 0.9396, 0.8397, 0.2513], ["O", 0.3602, 0.5337, 0.1244], ["O", 0.2672, 0.1608, 0.3516], ["O", 0.1174, 0.8028, 0.1058], ["O", 0.0387, 0.3957, 0.4272], ["Hf", 0.5166, 0.8765, 0.3866], ["Hf", 0.1189, 0.7617, 0.3004], ["Hf", 0.4134, 0.6111, 0.2633], ["O", 0.5863, 0.4798, 0.1812], ["O", 0.4712, 0.1064, 0.8609], ["O", 0.4935, 0.762, 0.2471], ["O", 0.2678, 0.6856, 0.3037], ["O", 0.7265, 0.6843, 0.2205], ["O", 0.6535, 0.6152, 0.5999], ["Al", 0.5641, 0.5641, 0.8818], ["Hf", 0.3136, 0.8642, 0.599], ["Hf", 0.1505, 0.7063, 0.954], ["Hf", 0.1822, 0.0165, 0.4041], ["O", 0.6466, 0.9012, 0.2452], ["O", 0.9047, 0.676, 0.6781], ["O", 0.6941, 0.2362, 0.3294], ["O", 0.67, 0.3065, 0.0132], ["O", 0.9334, 0.5008, 0.8823], ["O", 0.6811, 0.8528, 0.7276], ["O", 0.4057, 0.8793, 0.7486], ["O", 0.2685, 0.4377, 0.528], ["O", 0.5096, 0.0189, 0.5918], ["O", 0.8567, 0.211, 0.9401], ["O", 0.7976, 0.0018, 0.3665], ["Hf", 0.3017, 0.2243, 0.1645], ["Al", 0.5021, 0.6456, 0.6207], ["Al", 0.7319, 0.5276, 0.2142], ["Hf", 0.8423, 0.3204, 0.3692], ["O", 0.8991, 0.8595, 0.5422], ["O", 0.5933, 0.0954, 0.087], ["O", 0.7315, 0.0826, 0.638], ["O", 0.4244, 0.5191, 0.6419], ["O", 0.9441, 0.0279, 0.7028], ["O", 0.2187, 0.1257, 0.8141], ["O", 0.7876, 0.5167, 0.0593], ["Hf", 0.6048, 0.0061, 0.7379], ["Al", 0.4774, 0.0422, 0.008], ["O", 0.3562, 0.942, 0.4236], ["O", 0.2615, 0.85, 0.9538], ["Al", 0.9866, 0.5803, 0.7678], ["Hf", 0.1871, 0.9744, 0.0724], ["Hf", 0.6253, 0.787, 0.1007], ["Hf", 0.8402, 0.1553, 0.7657], ["O", 0.5521, 0.671, 0.9958], ["O", 0.0389, 0.055, 0.4899], ["O", 0.2476, 0.7044, 0.6229], ["O", 0.3999, 0.2504, 0.6453]]}, "run_times": ["r²SCAN and HSE06 on the channel's crystal in our DFT code (8 atoms): 46 s on 16 vCPUs (Intel Xeon).", "melt, quench and vibrations of the glass with PET-MAD, 6 runs (116 atoms): 1,861 to 2,797 s each on 4 vCPUs (AMD EPYC).", "r²SCAN relaxation of the glass in our DFT code, 6 runs (116 atoms): 190 to 754 s each on 16 vCPUs (AMD EPYC, Intel Xeon).", "levels of the glass in our DFT code, once with HSE06 and twice with dielectric-dependent PBE0, 6 runs (116 atoms): 586 to 992 s each on 16 vCPUs (AMD EPYC, Intel Xeon).", "melt and quench of the insulator on the channel with PET-MAD, 10 runs (216 atoms): 429 to 3,243 s each on 16 vCPUs (AMD EPYC, Intel Xeon).", "r²SCAN relaxation of the stack in our DFT code, 10 runs (216 atoms): 249 to 667 s each on 16 vCPUs (AMD EPYC, Intel Xeon)."]}